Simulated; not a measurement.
{"material": "amorphous In₆₀Zn₂₅W₁₅ oxide", "family": "amorphous oxide semiconductors", "design": {"base": "In", "second": "Zn", "second_percent": 25, "third": "W", "third_percent": 15, "fourth": null, "fourth_percent": 0}, "nominal_atomic_percent": {"In": 23.08, "O": 61.54, "W": 5.77, "Zn": 9.62}, "method": "One cell of this glass, which learned potentials quenched from the melt and DFT then relaxed. One cell's values scatter about the glass's. Springs kept the hot anions from pairing. So fast a quench leaves more disorder than a real glass has, and the composition may really crystallise or unmix. VASP then calculated the cells in r²SCAN+rVV10 at one k-point, without spin. A cell counts as relaxed if no force is over 0.15 eV/Å. A learned potential proposes how the ions follow a strain or a field, and directions in which it slides are pinned. That can leave one cell's modulus a fifth too high. The moduli are Voigt's averages, an upper bound. Neighbours are counted within 1.32 times the cation's usual distance to its three nearest anions, and their means are over the cations. The mean bond length averages each kind of bond's median. The formation energy is from the elements' crystals and molecules, whose runs had their own cutoff and k-meshes, with no correction. The electrons' responses are plain r²SCAN's. ε∞ is from our DFT code, by perturbation theory on a 3×3×3 mesh, with the cells as VASP had relaxed them. The ions' part of κ is VASP's, with Born charges from a finite field at one k-point. The spectrum is VASP's, of independent electrons on a 3×3×3 mesh, with the empty bands raised by HSE06's shift. Tauc's line is fitted where α is 30,000 to 200,000 per cm, and no gap is given where it ends well below the cells' lowest transitions. The index is at 633 nm, from our DFT code's ε∞, with that spectrum's dispersion.", "check_against_measurements": {"summary": "Against measurements on dense films and bulk glasses of oxides and oxynitrides, this method's mean error, and its root-mean-square error in a change, were: density 1% low and 5% (45 cases); Young's modulus 18% low and 21% (29 cases); index 1% high and 3% (34 cases); dielectric constant κ 3% low and 37% (76 cases); Tauc gap 13% low and 23% (31 cases, and 1 with no value). Over amorphous materials of all sorts, they were 1% high and 2% for 50 bond lengths, and 1% high and 13% for 53 coordination numbers. No formation energy or thermal conductivity was compared. Those cases had ε∞ from VASP's finite field at one k-point, so the index and κ with our DFT code's ε∞ haven't been compared with measurements.", "properties": {"density": {"bar": "met", "least_change_taken_as_resolved": "12%"}, "Young's modulus": {"bar": "missed, with an error in a change of 21% (23% among films), against a bar of 11% and 64% for predicting no change", "least_change_taken_as_resolved": "26%"}, "refractive index": {"bar": "missed, with an error in a change of 4.1% among films, against a bar of 3.5% and 19% for predicting no change", "least_change_taken_as_resolved": "7%"}, "dielectric constant κ": {"bar": "missed, with an error in a change of 37% (45% among films), against a bar of 15% and 90% for predicting no change", "least_change_taken_as_resolved": "57%"}, "mean bond length": {"bar": "missed, with an error in a change of 2.7% among films, against a bar of 2% and 22% for predicting no change", "least_change_taken_as_resolved": "4%"}, "mean coordination number": {"bar": "missed, with an error in a change of 13% (15% among films), against a bar of 10% and 69% for predicting no change", "least_change_taken_as_resolved": "17%"}}}, "atoms_in_the_cell": {"In": 24, "O": 64, "W": 6, "Zn": 10}, "density_g_per_cm3": 6.832, "youngs_modulus_gpa": 92.567, "mean_coordination": 5.25, "mean_bond_length_angstrom": 2.079, "formation_energy_ev_per_atom": -1.856, "static_dielectric_constant": 18.695, "refractive_index": 2.173, "tauc_gap_ev": 2.976, "bulk_modulus_gpa": 99.508, "shear_modulus_gpa": 34.412, "electronic_dielectric_constant": 4.475, "hse06_gap_between_levels_at_gamma_ev": 2.928, "failures": [], "structure_from_the_learned_potential": {"cubic_cell_side_angstrom": 11.085, "positions_angstrom": {"In": [[6.496, 8.254, 3.184], [7.984, 6.738, 6.513], [7.024, 10.441, 0.883], [4.956, 6.208, 5.145], [4.716, 0.888, 6.447], [7.103, 0.887, 9.052], [2.696, 3.386, 6.708], [5.664, 2.941, 0.985], [4.119, 6.257, 1.571], [8.966, 2.018, 0.807], [7.269, 3.582, 6.577], [1.266, 1.836, 1.233], [2.408, 4.223, 10.215], [8.851, 7.512, 0.742], [1.448, 0.592, 4.636], [2.856, 6.779, 8.321], [3.98, 1.256, 9.999], [3.582, 3.198, 3.537], [6.725, 1.353, 3.832], [10.776, 5.302, 7.116], [8.153, 4.435, 9.67], [10.724, 8.849, 5.22], [1.908, 10.537, 8.163], [0.286, 7.735, 9.89]], "O": [[2.395, 5.768, 2.791], [5.835, 1.016, 0.035], [5.78, 6.923, 0.479], [8.116, 6.42, 10.296], [10.755, 6.558, 0.476], [4.491, 7.678, 9.387], [7.16, 2.916, 8.607], [6.787, 3.6, 3.155], [4.898, 1.68, 2.804], [8.814, 4.912, 7.661], [8.42, 0.335, 10.606], [0.702, 9.439, 0.398], [10.002, 7.195, 6.268], [10.093, 2.027, 7.412], [2.446, 6.101, 0.11], [2.967, 10.655, 9.985], [10.637, 1.424, 4.603], [3.17, 8.562, 1.376], [3.464, 4.688, 5.038], [6.398, 5.415, 6.307], [7.166, 7.769, 8.154], [7.078, 8.089, 5.179], [3.604, 7.249, 6.475], [7.622, 3.556, 0.46], [8.168, 8.92, 1.997], [6.105, 5.465, 9.182], [3.607, 10.002, 6.742], [1.156, 10.061, 6.147], [2.37, 0.058, 1.732], [8.293, 6.007, 2.223], [4.411, 3.263, 10.263], [7.845, 2.025, 5.442], [0.928, 4.104, 0.943], [5.929, 11.004, 5.112], [1.88, 1.59, 7.755], [9.16, 10.232, 4.998], [1.96, 8.567, 9.017], [4.176, 4.129, 1.75], [0.333, 10.014, 3.326], [3.113, 1.751, 5.269], [5.513, 6.41, 3.166], [9.555, 3.238, 2.611], [0.781, 6.316, 8.517], [1.844, 2.192, 10.375], [6.863, 8.969, 10.355], [0.159, 0.263, 9.189], [4.411, 8.344, 4.455], [1.626, 2.474, 3.173], [9.65, 8.824, 10.124], [2.798, 10.088, 3.991], [3.299, 4.745, 8.287], [10.036, 2.741, 10.074], [0.838, 3.786, 8.431], [10.917, 5.304, 3.108], [4.982, 2.974, 6.811], [1.532, 7.723, 5.066], [8.038, 0.757, 2.357], [8.05, 10.706, 7.595], [0.843, 4.363, 5.635], [0.911, 7.712, 2.356], [5.62, 9.89, 2.277], [8.679, 4.85, 4.833], [5.175, 0.577, 8.412], [10.578, 0.781, 1.268]], "W": [[8.35, 4.488, 3.136], [3.03, 8.844, 5.448], [6.25, 7.193, 9.807], [0.853, 5.74, 1.731], [1.572, 9.368, 1.94], [0.126, 2.113, 8.775]], "Zn": [[8.252, 9.256, 8.855], [9.301, 0.849, 6.059], [4.128, 10.938, 2.679], [1.814, 5.816, 4.699], [3.413, 8.915, 10.499], [7.342, 9.88, 5.898], [9.75, 0.12, 3.212], [0.019, 3.27, 4.125], [5.152, 3.892, 8.539], [10.277, 10.638, 10.744]]}}, "structure_relaxed_by_dft": {"cubic_cell_side_angstrom": 11.04, "positions_angstrom": {"In": [[6.488, 8.15, 3.1], [7.918, 6.688, 6.499], [7.013, 10.42, 0.883], [4.952, 6.219, 5.168], [4.679, 0.869, 6.43], [7.124, 0.883, 8.984], [2.683, 3.367, 6.725], [5.686, 2.961, 1.021], [4.052, 6.315, 1.609], [8.958, 2.033, 0.797], [7.256, 3.558, 6.556], [1.262, 1.851, 1.205], [2.655, 4.209, 10.432], [8.834, 7.543, 0.718], [1.441, 0.614, 4.662], [2.846, 6.691, 8.332], [4.03, 1.202, 9.988], [3.519, 3.234, 3.509], [6.698, 1.381, 3.818], [10.718, 5.286, 6.988], [8.204, 4.42, 9.641], [10.659, 8.803, 5.169], [1.924, 10.465, 8.163], [0.287, 7.658, 9.808]], "O": [[2.328, 5.684, 2.808], [5.859, 1.021, 0.076], [5.767, 6.984, 0.547], [8.108, 6.409, 10.252], [10.689, 6.517, 0.423], [4.488, 7.628, 9.356], [7.181, 2.909, 8.587], [6.757, 3.615, 3.093], [4.86, 1.718, 2.803], [8.782, 4.901, 7.614], [8.427, 0.372, 10.542], [0.715, 9.388, 0.376], [9.922, 7.184, 6.235], [9.968, 1.91, 7.462], [2.468, 6.171, 0.082], [2.982, 10.585, 9.989], [10.563, 1.352, 4.604], [3.178, 8.513, 1.424], [3.457, 4.671, 5.068], [6.309, 5.373, 6.391], [7.103, 7.742, 8.12], [6.938, 7.974, 5.143], [3.56, 7.227, 6.475], [7.641, 3.599, 0.493], [8.194, 8.934, 2.02], [6.088, 5.428, 9.233], [3.595, 9.974, 6.724], [1.146, 9.985, 6.126], [2.375, 0.063, 1.708], [8.165, 6.062, 2.2], [4.526, 3.196, 10.23], [7.851, 2.038, 5.391], [0.955, 4.12, 0.981], [5.883, 10.966, 5.059], [1.919, 1.528, 7.733], [9.064, 10.13, 4.928], [1.961, 8.504, 8.977], [4.061, 4.122, 1.637], [0.315, 9.94, 3.285], [3.097, 1.78, 5.255], [5.459, 6.325, 3.169], [9.512, 3.224, 2.621], [0.763, 6.233, 8.441], [1.88, 2.251, 10.314], [6.893, 8.952, 10.329], [0.216, 0.282, 9.171], [4.315, 8.292, 4.382], [1.596, 2.434, 3.161], [9.64, 8.798, 10.03], [2.782, 10.106, 4.006], [3.291, 4.673, 8.36], [10.072, 2.856, 10.041], [0.832, 3.695, 8.061], [10.646, 5.385, 3.043], [4.989, 2.936, 6.789], [1.492, 7.689, 5.03], [7.993, 0.78, 2.326], [8.011, 10.644, 7.502], [0.77, 4.359, 5.465], [0.908, 7.666, 2.323], [5.606, 9.818, 2.262], [8.543, 4.899, 4.816], [5.197, 0.537, 8.386], [10.548, 0.778, 1.259]], "W": [[8.318, 4.531, 3.096], [2.985, 8.806, 5.44], [6.242, 7.168, 9.803], [0.764, 5.764, 1.769], [1.575, 9.367, 1.927], [0.155, 2.128, 8.724]], "Zn": [[8.237, 9.206, 8.775], [9.222, 0.771, 6.054], [4.149, 10.89, 2.741], [1.833, 5.806, 4.704], [3.409, 8.834, 10.489], [7.252, 9.784, 5.826], [9.671, 0.067, 3.176], [10.996, 3.195, 4.082], [5.181, 3.885, 8.49], [10.256, 10.593, 10.681]]}}, "run_times": ["r²SCAN response to a field in our DFT code, 4 runs (104 atoms): 32 to 40 s each on one H100."]}